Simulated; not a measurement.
{"formula": "CdZnSe2", "space_group": "Cm", "property": "Raman spectrum", "method": {"name": "harmonic modes at Γ, from force constants by displacements in r²SCAN+rVV10, and Born charges and Raman tensors by perturbation theory in r²SCAN, with Placzek's formula for a powder's areas at 532 nm and 300 K, off resonance", "program": "The DFT code, with our own scripts for the modes, their symmetries and their areas", "known_error": "In our tests on 40 insulators, half of 110 measured Raman lines were met within 1.4%, and nine in ten within 7%; the line of largest area was the one that is measured strongest in 8 of 10 crystals (whose spectra we took from memory), and no efficiency was set against a measured one."}, "notes": ["Strongest means of largest area. Widths aren't calculated, and a narrow line may stand taller.", "Only a few kinds of bond are examined in naming a mode's motion, so it may also stretch others.", "Stability away from Γ wasn't calculated.", "The remaining notes are on the crystal's structure and ground state.", "The gap in r²SCAN+rVV10 is typically 20 to 30% too narrow, by our tests."], "caution": "Some of these results are doubtful; see the notes after them.", "structure": {"cell": {"a": 13.726, "b": 4.123, "c": 7.23, "beta": 99.62}, "sites": [["Cd", "2a", 0, 0, 0], ["Cd", "2a", 0.2438, 0, 0.7335], ["Zn", "2a", 0.4926, 0, 0.484], ["Zn", "2a", 0.7485, 0, 0.2447], ["Se", "2a", 0.1949, 0, 0.0709], ["Se", "2a", 0.4381, 0, 0.7878], ["Se", "2a", 0.6731, 0, 0.5285], ["Se", "2a", 0.9295, 0, 0.3179]], "relaxed_in": "r²SCAN+rVV10", "starting_structure": "a calculated one from the Alexandria database"}, "values": {"lines_allowed_by_symmetry": 21, "strongest_line_cm-1": 50, "strongest_line_percent_of_area": 42, "strongest_line_efficiency_1e-9_per_cm_per_sr": 200, "total_efficiency_1e-9_per_cm_per_sr": 480, "lines": [{"frequency_cm-1": 35, "symmetry": "A″", "area_percent_of_strongest": null, "kinetic_energy_and_motion": "Cd 63%, Se 34%"}, {"frequency_cm-1": 40, "symmetry": "A′", "area_percent_of_strongest": null, "kinetic_energy_and_motion": "Cd 45%, Se 39%, Zn 16%"}, {"frequency_cm-1": 50, "symmetry": "A″", "area_percent_of_strongest": 100, "kinetic_energy_and_motion": "Se 37%, Cd 33%, Zn 30%"}, {"frequency_cm-1": 58, "symmetry": "A″", "area_percent_of_strongest": "<1", "kinetic_energy_and_motion": "Zn 53%, Se 43%"}, {"frequency_cm-1": 67, "symmetry": "A′", "area_percent_of_strongest": 6, "kinetic_energy_and_motion": "Cd 52%, Se 29%, Zn 19%"}, {"frequency_cm-1": 70, "symmetry": "A′", "area_percent_of_strongest": 37, "kinetic_energy_and_motion": "Zn 36%, Se 32%, Cd 32%"}, {"frequency_cm-1": 135, "symmetry": "A′", "area_percent_of_strongest": 15, "kinetic_energy_and_motion": "Cd 54%, Se 26%, Zn 20%"}, {"frequency_cm-1": 143, "symmetry": "A′", "area_percent_of_strongest": 21, "kinetic_energy_and_motion": "Se 35%, Zn 33%, Cd 32%"}, {"frequency_cm-1": 155, "symmetry": "A′", "area_percent_of_strongest": 5, "kinetic_energy_and_motion": "Zn 46%, Se 38%, Cd 16%"}, {"frequency_cm-1": 177, "symmetry": "A″", "area_percent_of_strongest": 5, "kinetic_energy_and_motion": "Se 63%, Cd 33%"}, {"frequency_cm-1": 180, "symmetry": "A′", "area_percent_of_strongest": 10, "kinetic_energy_and_motion": "Se 64%, Cd 32%"}, {"frequency_cm-1": 180, "symmetry": "A″", "area_percent_of_strongest": 2, "kinetic_energy_and_motion": "Se 67%, Cd 32%"}, {"frequency_cm-1": 182, "symmetry": "A′", "area_percent_of_strongest": 6, "kinetic_energy_and_motion": "Se 68%, Cd 21%"}, {"frequency_cm-1": 185, "symmetry": "A′", "area_percent_of_strongest": 4, "kinetic_energy_and_motion": "Se 70%, Cd 29%"}, {"frequency_cm-1": 196, "symmetry": "A′", "area_percent_of_strongest": 4, "kinetic_energy_and_motion": "Se 68%, Zn 20%"}, {"frequency_cm-1": 198, "symmetry": "A″", "area_percent_of_strongest": 3, "kinetic_energy_and_motion": "Se 55%, Zn 44%; stretches Zn–Se"}, {"frequency_cm-1": 201, "symmetry": "A′", "area_percent_of_strongest": 3, "kinetic_energy_and_motion": "Se 53%, Zn 44%; stretches Zn–Se"}, {"frequency_cm-1": 201, "symmetry": "A″", "area_percent_of_strongest": 3, "kinetic_energy_and_motion": "Se 54%, Zn 45%; stretches Zn–Se"}, {"frequency_cm-1": 208, "symmetry": "A′", "area_percent_of_strongest": 7, "kinetic_energy_and_motion": "Se 60%, Zn 39%; stretches Zn–Se"}, {"frequency_cm-1": 214, "symmetry": "A′", "area_percent_of_strongest": 4, "kinetic_energy_and_motion": "Se 62%, Zn 37%; stretches Zn–Se"}, {"frequency_cm-1": 218, "symmetry": "A′", "area_percent_of_strongest": 6, "kinetic_energy_and_motion": "Se 62%, Zn 37%; stretches Zn–Se"}], "optical_modes_by_where_symmetry_allows_them": {"Raman and infrared": "14A′ + 7A″"}, "mean_electronic_permittivity": 6.5}, "ground_state": {"method": "r²SCAN+rVV10", "program": "dft", "energy_above_hull_meV_per_atom": 10, "magnetic_order": "none"}, "notes_on_the_results": {"notes": ["Its lines under 50 cm⁻¹ aren't counted among the strongest, in the shares or in the efficiencies. They lie close to the laser's own line, and their areas go nearly as the inverse square of an unsure frequency. As calculated, and in percent of the strongest line above 50 cm⁻¹, those areas are under 1 at 35 and 2 at 40 cm⁻¹.", "In the vibration at 50 cm⁻¹, with the largest move of an atom taken as 0.1 Å, the first-order changes of length include −0.02 to +0.02 Å for Cd–Se (2.62 to 2.64 Å long).", "With a least direct gap of only 1.31 eV in r²SCAN+rVV10, the Raman strengths are rough, and in our test a gap of 1.2 eV gave ZnO the wrong strongest line. They grow fast as a gap narrows, so any error in the gap shows in them, and a laser of 2.33 eV that is near the real gap, or above it, gives other strengths, by resonance.", "Polar modes are given at their transverse frequencies, with only the Raman area that is scattered within about 15 cm⁻¹ of those. Their longitudinal and oblique waves scatter at other frequencies, up to 239 cm⁻¹, and are left out of the lines, the total and the shares.", "The remaining notes are on the crystal's structure and ground state.", "Another structure of this formula, one built by analogy in space group I-42d, lies 5 meV per atom below the crystal."]}, "run_times": {"this_property": ["r²SCAN+rVV10 finite-difference Γ-point phonons with their ground state (8 atoms, 128 k-points): 2.1 min on 16 vCPUs (AMD EPYC).", "r²SCAN DFPT permittivity and Born charges with their ground state (8 atoms, 128 k-points, 363-point k-mesh for the density and further k-points of its own for the field's response): 1.7 min on 16 vCPUs (AMD EPYC).", "r²SCAN DFPT Raman tensors and χ⁽²⁾ with their ground state (8 atoms, 48 k-points, 600-point k-mesh for the density and further k-points of its own for the field's response): 17 min on 16 vCPUs (AMD EPYC).", "Together these used 5.7 vCPU-hours."]}}